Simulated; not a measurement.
{"formula": "YScN2", "space_group": "R-3m", "property": "surface energy and band edges", "of": {"face": "(1 0 -1 7)", "termination": "half a plane of Sc, with N at 0.39 Å beneath it as cut"}, "method": {"name": "r²SCAN on a slab, with HSE06 for the band edges that are marked so", "program": "dft", "known_error": "In our tests on ten faces, ionisation energies were on average 0.4 eV off in HSE06 and 0.8 in r²SCAN, and up to 1.1 and 1.7 too low (MgO), and seven faces' affinities 0.3 and 0.4 eV off on average, and up to 0.9 and 1.2; the surface energy is untested."}, "notes": ["The cut leaves half of one plane on each side, and a face that ends in a whole plane can have very different values.", "The cut breaks 17.4 Sc–N (2.31 Å) and 7.0 Y–N (2.40 Å) bonds per nm², for the two new faces together.", "The slab is bare and stoichiometric. A learned potential (PET-OMat) chose its cut and starting positions, from which r²SCAN relaxed it, with its middle held. A reconstruction may have been missed."], "caution": "The crystal's structure or ground state is in some doubt; see the notes after the results.", "structure": {"cell": {"a": 3.326, "c": 16.288}, "sites": [["Y", "3a", 0, 0, 0], ["Sc", "3b", 0, 0, 0.5], ["N", "6c", 0, 0, 0.2452]], "relaxed_in": "r²SCAN", "starting_structure": "a calculated one from the Materials Project", "slab": {"atoms": 80, "thickness_A": 18.1, "surface_cell": {"a": 6.65, "b": 8.8, "gamma": 100.9}}}, "values": {"surface_energy_J_per_m2": 1.77, "ionisation_energy_eV": 2.93, "electron_affinity_eV": 2.52, "ionisation_energy_hse06_eV": 3.25, "electron_affinity_hse06_eV": 2.3, "gap_at_face_eV": 0.41, "tensile_surface_stress_averaged_over_directions_N_per_m": 0.7, "outer_atoms_move_out_from_slab_middle_A": {"Sc": -0.09}}, "ground_state": {"method": "r²SCAN", "program": "dft", "energy_above_hull_meV_per_atom": 59, "magnetic_order": "none"}, "notes_on_the_results": {"notes": ["Another cut of this face gives 1.78 J/m².", "The remaining notes are on the crystal's structure and ground state.", "In r²SCAN, a gap as narrow as this crystal's is often half the real one, or less."]}, "run_times": {"this_property": ["The learned potential PET-OMat, first guess at the structure, which DFT may not use (4 atoms): 9 s on 4 vCPUs (AMD EPYC).", "The learned potential PET-OMat, screening and relaxations of candidate slabs, 3 runs (at most 128 atoms): from 29 s (1 face) to 66 s (13 faces) on 16 vCPUs (AMD EPYC), summing to 2.1 min.", "r²SCAN relaxation in a fixed cell, 8 runs (cell with vacuum): from 14 s (28 atoms, 28 k-points, 4 steps) to 51 s (80 atoms, 12 k-points, 5 steps) on 16 vCPUs (AMD EPYC), summing to 4.4 min.", "r²SCAN single point, 11 runs (cell with vacuum): from 11 s (40 atoms, 6 k-points) to 66 s (80 atoms, 20 k-points) on 16 vCPUs (AMD EPYC), summing to 5.3 min.", "r²SCAN single point, 4 runs: from 8 s (4 atoms, 675 k-points) to 16 s (28 atoms, 15 k-points, cell with vacuum) on 4 vCPUs, summing to 45 s.", "r²SCAN single point with band energies, 4 runs (cell with vacuum): from 34 s (40 atoms, 45 k-points, bands at 28 k-points) to 89 s (80 atoms, 20 k-points, bands at 20 k-points) on 16 vCPUs (AMD EPYC), summing to 4.6 min.", "r²SCAN single point with band energies, 2 runs (4 atoms, bands at 1 k-point): 4 s (256 k-points) and 5 s (432 k-points) on 4 vCPUs (AMD EPYC).", "HSE06 single point (4 atoms, 256 k-points): 5 s on 16 vCPUs (AMD EPYC).", "HSE06 single point, 4 runs (cell with vacuum): from 28 s (28 atoms, 15 k-points) to 1.7 min (56 atoms, 6 k-points) on 16 vCPUs (AMD EPYC), summing to 4.8 min.", "Together these used 5.7 vCPU-hours.", "These runs were for 4 cuts of its faces together."]}}